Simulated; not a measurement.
{"series": "Core levels after a step on several surfaces: Pt(MeCp)Me₃ dissociates at a C–H bond of the ring's methyl", "what_changes": "the surface", "about": "These values are gathered from the members' own records, and the series may have further members that aren't given here. A pair of members is compared in the methods that have both. The methods disagree on it if two put it in opposite orders, each by more than any stated margin, and it's otherwise too close to tell if one is within that margin. Signs are counted likewise. A percentage is null where the mean size is within the margin. Agreement between methods doesn't show that they're right.", "quantities": [{"quantity": "Pt 4f7/2 binding energy from the Fermi level, in eV", "methods_and_checks": ["Plane-wave PAW DFT in VASP 6.6.1, as the difference of total energies with and without a core hole, corrected on a surface for the hole's periodic images. Each functional takes the same structure, which r²SCAN+rVV10 in our DFT code relaxed, mostly from a learned potential's proposal. Each element's binding energies are tied to one measured line, so the functionals' agreement on their size shows little, and it's their changes between members that test them. The runs have a frozen core, and on our test molecules r²SCAN's 2p shifts of Al, Si, P and S were on average 6 to 7% larger than all-electron PySCF's, by up to 0.6 eV, and some metals' were off by as large a share or more. A small shift whose initial- and final-state parts nearly cancel can be off by a larger one. A member with unlike atoms of an element gives the sort that its note names. Unless the quantity names an element, that atom can be of another element from one member to the next, as the one that binds comes first. Outside metals each face has its own zero, its vacuum level, so a change of binding energy between faces includes that of their potentials, and spectra wouldn't show it as it stands. Members can differ in their site and coverage, and their own records have the known errors."], "members": [{"member": "Ir(111), with a quarter layer of O in fcc hollows (2×2)", "note": "4f7/2 of Pt in C9H15Pt, bonded to 8 C; its sort is unchecked against measurements", "r²SCAN": 73.39, "RPBE": 73.17, "PBEsol": 73.05}, {"member": "Pt(111), with a quarter layer of O in fcc hollows (2×2)", "note": "4f7/2 of Pt in C9H15Pt, bonded to 8 C; its own record has a doubt; its sort is unchecked against measurements", "r²SCAN": 73.08, "RPBE": 72.86, "PBEsol": 72.74}, {"member": "Ru(0001), with a quarter layer of O in hcp hollows (2×2)", "note": "4f7/2 of Pt in C9H15Pt, bonded to 8 C; its sort is unchecked against measurements", "r²SCAN": 73.43, "RPBE": 73.21, "PBEsol": 73.06}, {"member": "bare Ir(111)", "note": "4f7/2 of Pt in C9H15Pt, bonded to 8 C; its own record has a doubt; its sort is unchecked against measurements", "r²SCAN": 73.36, "RPBE": 73.1, "PBEsol": 72.99}, {"member": "bare Pt(111)", "note": "4f7/2 of Pt in C9H15Pt, bonded to 8 C; its own record has a doubt; its sort is unchecked against measurements", "r²SCAN": 73.08, "RPBE": 72.84, "PBEsol": 72.73}, {"member": "bare Ru(0001)", "note": "4f7/2 of Pt in C9H15Pt, bonded to 8 C; its own record has a doubt; its sort is unchecked against measurements", "r²SCAN": 73.61, "RPBE": 73.33, "PBEsol": 73.22}], "agreement": {"margin": 0.1, "all methods": {"on_each_member's_sign": {"agree": 6, "disagree": 0}, "on_each_pair's_order": {"agree": 11, "disagree": 0, "too_close_to_tell": 4}}, "RPBE against r²SCAN": {"on_each_member's_sign": {"agree": 6, "disagree": 0}, "on_each_pair's_order": {"agree": 11, "disagree": 0, "too_close_to_tell": 4}, "mean_difference": -0.24, "mean_absolute_difference_as_percent_of_the_mean_size": 0.3, "mean_absolute_difference_in_changes_between_members_as_percent_of_their_mean_size": 11.8}, "PBEsol against r²SCAN": {"on_each_member's_sign": {"agree": 6, "disagree": 0}, "on_each_pair's_order": {"agree": 11, "disagree": 0, "too_close_to_tell": 4}, "mean_difference": -0.36, "mean_absolute_difference_as_percent_of_the_mean_size": 0.5, "mean_absolute_difference_in_changes_between_members_as_percent_of_their_mean_size": 9.7}}}, {"quantity": "C 1s binding energy from the Fermi level, in eV", "methods_and_checks": ["Plane-wave PAW DFT in VASP 6.6.1, as the difference of total energies with and without a core hole, corrected on a surface for the hole's periodic images. Each functional takes the same structure, which r²SCAN+rVV10 in our DFT code relaxed, mostly from a learned potential's proposal. Each element's binding energies are tied to one measured line, so the functionals' agreement on their size shows little, and it's their changes between members that test them. The runs have a frozen core, and on our test molecules r²SCAN's 2p shifts of Al, Si, P and S were on average 6 to 7% larger than all-electron PySCF's, by up to 0.6 eV, and some metals' were off by as large a share or more. A small shift whose initial- and final-state parts nearly cancel can be off by a larger one. A member with unlike atoms of an element gives the sort that its note names. Unless the quantity names an element, that atom can be of another element from one member to the next, as the one that binds comes first. Outside metals each face has its own zero, its vacuum level, so a change of binding energy between faces includes that of their potentials, and spectra wouldn't show it as it stands. Members can differ in their site and coverage, and their own records have the known errors."], "members": [{"member": "Ir(111), with a quarter layer of O in fcc hollows (2×2)", "note": "1s of C in C9H15Pt, bonded to H, 2 C and Pt, and to Ir of the surface; its sort is unchecked against measurements", "r²SCAN": 284.29, "RPBE": 284.36, "PBEsol": 284.44}, {"member": "Pt(111), with a quarter layer of O in fcc hollows (2×2)", "note": "1s of C in C9H15Pt, bonded to 2 H and C, and to Pt of the surface; its own record has a doubt; its sort is unchecked against measurements", "r²SCAN": 283.58, "RPBE": 283.62, "PBEsol": 283.66}, {"member": "Ru(0001), with a quarter layer of O in hcp hollows (2×2)", "note": "1s of C in C9H15Pt, bonded to 2 H and C, and to 2 Ru of the surface; its sort is unchecked against measurements", "r²SCAN": 283.92, "RPBE": 283.98, "PBEsol": 284.07}, {"member": "bare Ir(111)", "note": "1s of C in C9H15Pt, bonded to 2 H and C, and to Ir of the surface; its sort is unchecked against measurements", "r²SCAN": 283.78, "RPBE": 283.82, "PBEsol": 283.87}, {"member": "bare Pt(111)", "note": "1s of C in C9H15Pt, bonded to 2 H and C, and to Pt of the surface; its own record has a doubt; its sort is unchecked against measurements", "r²SCAN": 283.87, "RPBE": 283.89, "PBEsol": 283.92}, {"member": "bare Ru(0001)", "note": "1s of C in C9H15Pt, bonded to 2 H and C, and to Ru of the surface; its sort is unchecked against measurements", "r²SCAN": 283.7, "RPBE": 283.73, "PBEsol": 283.78}], "agreement": {"margin": 0.1, "all methods": {"on_each_member's_sign": {"agree": 6, "disagree": 0}, "on_each_pair's_order": {"agree": 12, "disagree": 0, "too_close_to_tell": 3}}, "RPBE against r²SCAN": {"on_each_member's_sign": {"agree": 6, "disagree": 0}, "on_each_pair's_order": {"agree": 12, "disagree": 0, "too_close_to_tell": 3}, "mean_difference": 0.0433, "mean_absolute_difference_as_percent_of_the_mean_size": 0.0, "mean_absolute_difference_in_changes_between_members_as_percent_of_their_mean_size": 7.9}, "PBEsol against r²SCAN": {"on_each_member's_sign": {"agree": 6, "disagree": 0}, "on_each_pair's_order": {"agree": 12, "disagree": 0, "too_close_to_tell": 3}, "mean_difference": 0.1, "mean_absolute_difference_as_percent_of_the_mean_size": 0.0, "mean_absolute_difference_in_changes_between_members_as_percent_of_their_mean_size": 16.7}}}, {"quantity": "shift from the substrate's own line, of a surface atom that the species has changed, in eV", "methods_and_checks": ["Plane-wave PAW DFT in VASP 6.6.1, as the difference of total energies with and without a core hole, corrected on a surface for the hole's periodic images. Each functional takes the same structure, which r²SCAN+rVV10 in our DFT code relaxed, mostly from a learned potential's proposal. Each element's binding energies are tied to one measured line, so the functionals' agreement on their size shows little, and it's their changes between members that test them. The runs have a frozen core, and on our test molecules r²SCAN's 2p shifts of Al, Si, P and S were on average 6 to 7% larger than all-electron PySCF's, by up to 0.6 eV, and some metals' were off by as large a share or more. A small shift whose initial- and final-state parts nearly cancel can be off by a larger one. A member with unlike atoms of an element gives the sort that its note names. Unless the quantity names an element, that atom can be of another element from one member to the next, as the one that binds comes first. Outside metals each face has its own zero, its vacuum level, so a change of binding energy between faces includes that of their potentials, and spectra wouldn't show it as it stands. Members can differ in their site and coverage, and their own records have the known errors."], "members": [{"member": "Ir(111), with a quarter layer of O in fcc hollows (2×2)", "note": "4f7/2 of surface Ir bonded to O and 9 Ir, and to C of the species; its sort is unchecked against measurements", "r²SCAN": 0.06, "RPBE": 0.05, "PBEsol": 0.04}, {"member": "Pt(111), with a quarter layer of O in fcc hollows (2×2)", "note": "4f7/2 of surface Pt bonded to 9 Pt, and to C of the species; its own record has a doubt; its sort is unchecked against measurements", "r²SCAN": 0.16, "RPBE": 0.1, "PBEsol": 0.1}, {"member": "Ru(0001), with a quarter layer of O in hcp hollows (2×2)", "note": "3d5/2 of surface Ru bonded to H, O and 9 Ru, and to C of the species; its sort is unchecked against measurements", "r²SCAN": 0.12, "RPBE": 0.11, "PBEsol": 0.1}, {"member": "bare Ir(111)", "note": "4f7/2 of surface Ir bonded to 9 Ir, and to C of the species; its sort is unchecked against measurements", "r²SCAN": -0.26, "RPBE": -0.25, "PBEsol": -0.25}, {"member": "bare Pt(111)", "note": "4f7/2 of surface Pt bonded to 9 Pt, and to C of the species; its own record has a doubt; its sort is unchecked against measurements", "r²SCAN": 0.02, "RPBE": -0.02, "PBEsol": -0.02}, {"member": "bare Ru(0001)", "note": "3d5/2 of surface Ru bonded to 9 Ru, and to C of the species; its sort is unchecked against measurements", "r²SCAN": -0.29, "RPBE": -0.27, "PBEsol": -0.24}], "agreement": {"margin": 0.1, "all methods": {"on_each_member's_sign": {"agree": 2, "disagree": 0, "too_close_to_tell": 4}, "on_each_pair's_order": {"agree": 9, "disagree": 0, "too_close_to_tell": 6}}, "RPBE against r²SCAN": {"on_each_member's_sign": {"agree": 3, "disagree": 0, "too_close_to_tell": 3}, "on_each_pair's_order": {"agree": 9, "disagree": 0, "too_close_to_tell": 6}, "mean_difference": -0.015, "mean_absolute_difference_as_percent_of_the_mean_size": 16.5, "mean_absolute_difference_in_changes_between_members_as_percent_of_their_mean_size": 16.0}, "PBEsol against r²SCAN": {"on_each_member's_sign": {"agree": 2, "disagree": 0, "too_close_to_tell": 4}, "on_each_pair's_order": {"agree": 9, "disagree": 0, "too_close_to_tell": 6}, "mean_difference": -0.0133, "mean_absolute_difference_as_percent_of_the_mean_size": 22.0, "mean_absolute_difference_in_changes_between_members_as_percent_of_their_mean_size": 20.4}}}]}